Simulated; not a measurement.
{"formula": "Ca2AgHgF8", "space_group": "P-1", "property": "relaxed structure and formation energy", "method": {"name": "r²SCAN", "program": "dft", "known_error": "On oxides and halides in our tests, it missed measured formation enthalpies by 0.07 eV per atom and volumes by 1% on average. Its competing phases and elements may have used any of our builds. Put on one zero, their energies agreed within 0.13 meV per atom in nine of ten, but about one magnetic run in fifty ended in another state."}, "notes": ["A learned potential took the relaxation's first steps, and DFT finished it. No distortion of lower symmetry was looked for, except any that an order of spins or orbitals brings, so the crystal may be unstable against one.", "The values with spin–orbit coupling rest on a further run, with no atom moved and the spins started along c. All the others leave it out.", "The hull is built from a list of measured and predicted phases of these elements, in the same method. Most of those were relaxed by a learned potential and then loosely by DFT, which in a few left the potential's cell as it was.", "In our tests the cohesive energies of 22 transition metals missed by 0.4 eV per atom on average, and a compound carries its elements' errors in proportion.", "A label such as F1 counts that element's sites, in the structure's order.", "The formation energy is relative to fcc Ag, fcc Ca, solid Hg and F₂ molecules.", "Our list of phases has no other structure of this formula, so none was compared.", "Its gap is called direct or indirect in the zone of the magnetic cell, which is twice as large as the crystal's primitive cell and folds its bands.", "r²SCAN can choose the wrong magnetic order, or give one to a crystal that really has none."], "caution": "Some of these results are doubtful; see the notes after them.", "values": {"formation_energy_eV_per_atom": -2.84, "energy_above_hull_meV_per_atom": 23, "cohesive_energy_eV_per_atom": 4.05, "band_gap_eV": 1.35, "gap_is_direct": false, "least_direct_gap_eV": 1.38, "density_g_per_cm3": 5.4, "volume_Å3_per_atom": 13.85, "magnetic_order": "antiferromagnetic", "kind_of_order_is_decided_in_this_method": false, "net_moment_μB_per_formula_unit": 0.0, "formation_energy_with_spin_orbit_eV_per_atom": -2.835, "band_gap_with_spin_orbit_eV": 1.31, "dimensions_of_bonding": 3, "is_polar": false, "nearest_neighbours_Å": {"Ag–F": 2.12, "Hg–F": 2.28, "Ca–F": 2.29}, "neighbours": {"Ag": "8 F (4 at 2.12 to 2.14 and 4 at 2.68 to 2.72 Å) [distorted AgF₈ cube]", "Ca": "8 F at 2.29 to 2.47 Å [CaF₈ cube]", "Hg": "8 F at 2.28 to 2.55 Å [HgF₈ cube]", "F1": "2 Ca at 2.29 and 2.31 Å, 1 Hg at 2.30 Å and 1 Ag at 2.72 Å", "F2": "1 Ag at 2.12 Å, 2 Ca at 2.40 and 2.47 Å and 1 Hg at 2.53 Å", "F3": "2 Ag at 2.14 and 2.68 Å and 2 Ca at 2.37 Å", "F4": "2 Hg at 2.28 and 2.55 Å and 2 Ca at 2.33 and 2.40 Å"}, "shortest_distances_of_other_pairs_Å": {"Ag–Ca": 3.66, "Ca–Hg": 3.73, "Ca–Ca": 3.89, "Ag–Ag": 3.91, "Hg–Hg": 3.91, "Ag–Hg": 3.91}, "lowest_mixture_of_other_formulas": [{"formula": "CaAgF4", "space_group": "I4/mcm", "share_of_atoms": 0.5, "formation_energy_eV_per_atom": -2.798, "structure_is_by_analogy": true}, {"formula": "CaF2", "space_group": "Fm-3m", "share_of_atoms": 0.25, "formation_energy_eV_per_atom": -4.245, "structure_is_from": "the Materials Project"}, {"formula": "HgF2", "space_group": "Fm-3m", "share_of_atoms": 0.25, "formation_energy_eV_per_atom": -1.614, "structure_is_from": "the Materials Project"}], "energy_above_that_mixture_meV_per_atom": 23}, "structure": {"cell": {"a": 3.905, "b": 5.478, "c": 7.811, "alpha": 85.84, "beta": 89.82, "gamma": 85.96}, "sites": [["Ag", "1a", 0, 0, 0], ["Ca", "2i", 0.5009, 0.4924, 0.7513], ["Hg", "1b", 0, 0, 0.5], ["F", "2i", 0.0235, 0.2854, 0.2692], ["F", "2i", 0.0375, 0.2256, 0.7697], ["F", "2i", 0.4406, 0.7472, 0.984], ["F", "2i", 0.4819, 0.7426, 0.4857]], "relaxed_in": "r²SCAN", "before_relaxation": {"source": "a calculated one from the Alexandria database", "space_group": "P-1", "cell": {"a": 3.978, "b": 5.583, "c": 7.957, "alpha": 85.55, "beta": 89.68, "gamma": 85.62}, "sites": [["Ag", "1a", 0, 0, 0], ["Ca", "2i", 0.4994, 0.4926, 0.7508], ["Hg", "1b", 0, 0, 0.5], ["F", "2i", 0.0266, 0.2911, 0.2727], ["F", "2i", 0.0415, 0.2247, 0.7703], ["F", "2i", 0.4355, 0.7429, 0.9835], ["F", "2i", 0.4752, 0.7414, 0.4838]]}}, "notes_on_the_results": {"notes": ["Through its 8 F, Ag shares edges with 2 Ag, 8 Ca and 2 Hg. Through its 8 F, Ca shares edges with 4 Ag, 4 Ca and 4 Hg. Through its 8 F, Hg shares edges with 2 Ag, 8 Ca and 2 Hg.", "The magnetic order is undecided, since the lowest states are too close to rank with confidence.", "The gap depends on the order: in r²SCAN and on the same k-points, another state, with a net moment of 1.0 μB per formula unit, has a gap that is 0.10 eV narrower.", "Without a U, the gap in r²SCAN of a compound with moments on an open d shell can be several times too narrow."]}, "run_times": {"relaxation_and_ground_state": ["The learned potential PET-MAD, first guess at the structure, which DFT may not use (12 atoms): 10 s on 4 vCPUs (Intel Xeon).", "r²SCAN single point, 9 runs (12 atoms): from 6 s (36 k-points, light settings) to 21 s (60 k-points, spin-polarised) on 4 vCPUs (Intel Xeon), summing to 2.0 min.", "r²SCAN single point, 10 runs (spin-polarised): from 3 s (24 atoms, 20 k-points, light settings) to 31 s (24 atoms, 120 k-points) on 16 vCPUs, summing to 1.7 min.", "r²SCAN relaxation (12 atoms, 60 k-points, spin-polarised, 5 steps): 24 s on 16 vCPUs (Intel Xeon).", "r²SCAN single point with band energies, 3 runs (24 atoms, spin-polarised): from 6 s (20 k-points, bands at 12 k-points) to 40 s (120 k-points, bands at 68 k-points) on 16 vCPUs, summing to 75 s.", "r²SCAN+SOC single point with band energies (24 atoms, 20 k-points, bands at 12 k-points): 19 s on 16 vCPUs (AMD EPYC).", "Together these used 67 vCPU-minutes."]}}